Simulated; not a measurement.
{"formula": "NH4TlCl3", "space_group": "P1", "property": "electric field gradients and quadrupole couplings", "method": {"name": "r²SCAN+rVV10", "program": "dft", "known_error": "In our tests on 74 crystals, 83 quadrupole couplings of various elements lay typically 10% from the measured ones, and within 25% four times in five, though small ones can be far off."}, "notes": ["The gradients are for atoms at rest. Vzz is the tensor's principal value of largest size. A coupling is the size of eQVzz/h, for the isotope's tabulated quadrupole moment Q (Stone, IAEA, INDC(NDS)-0833, 2021). A site's number counts its element's sites in the structure's order.", "Spin–orbit coupling is left out, which can move the gradients at and beside Tl. In our tests it moved some heavy elements' by next to nothing, and Bi's in Bi₂Se₃ by over half.", "We haven't compared a gradient at Tl1, Tl2, Tl3 and Tl4 with measurement, so the known error doesn't cover it.", "Our tests had no ²H, and no ¹⁴N in a molecule. Where water or a CH₃, NH₃ or NH₄ group turns, a measured coupling is an average, and can be far smaller.", "The remaining notes are on the crystal's structure and ground state.", "The gap in r²SCAN+rVV10 is typically 20 to 30% too narrow, by our tests."], "caution": "Some of these results are doubtful; see the notes after them.", "values": {"sites": {"Tl1": {"Vzz_1e21_V_per_m2": -8.92, "asymmetry": 0.94}, "Tl2": {"Vzz_1e21_V_per_m2": -11.1, "asymmetry": 0.4}, "Tl3": {"Vzz_1e21_V_per_m2": -13.7, "asymmetry": 0.67}, "Tl4": {"Vzz_1e21_V_per_m2": -7.79, "asymmetry": 0.85}, "N1": {"Vzz_1e21_V_per_m2": 0.45, "asymmetry": 0.3, "isotope": "14N", "quadrupole_coupling_size_MHz": 0.222, "highest_NQR_line_MHz": 0.183}, "N2": {"Vzz_1e21_V_per_m2": -0.32, "asymmetry": 0.95, "isotope": "14N", "quadrupole_coupling_size_MHz": 0.157, "highest_NQR_line_MHz": 0.155}, "N3": {"Vzz_1e21_V_per_m2": 0.185, "asymmetry": 0.56, "isotope": "14N", "quadrupole_coupling_size_MHz": 0.091, "highest_NQR_line_MHz": 0.081}, "N4": {"Vzz_1e21_V_per_m2": -0.147, "asymmetry": 0.67, "isotope": "14N", "quadrupole_coupling_size_MHz": 0.073, "highest_NQR_line_MHz": 0.067}, "H1": {"Vzz_1e21_V_per_m2": 2.88, "asymmetry": 0.0, "isotope": "2H", "quadrupole_coupling_size_MHz": 0.199, "highest_NQR_line_MHz": 0.149}, "H2": {"Vzz_1e21_V_per_m2": 2.9, "asymmetry": 0.01, "isotope": "2H", "quadrupole_coupling_size_MHz": 0.2, "highest_NQR_line_MHz": 0.15}, "H3": {"Vzz_1e21_V_per_m2": 3.06, "asymmetry": 0.01, "isotope": "2H", "quadrupole_coupling_size_MHz": 0.211, "highest_NQR_line_MHz": 0.159}, "H4": {"Vzz_1e21_V_per_m2": 3.03, "asymmetry": 0.03, "isotope": "2H", "quadrupole_coupling_size_MHz": 0.209, "highest_NQR_line_MHz": 0.158}, "H5": {"Vzz_1e21_V_per_m2": 3.07, "asymmetry": 0.01, "isotope": "2H", "quadrupole_coupling_size_MHz": 0.212, "highest_NQR_line_MHz": 0.16}, "H6": {"Vzz_1e21_V_per_m2": 3.01, "asymmetry": 0.02, "isotope": "2H", "quadrupole_coupling_size_MHz": 0.208, "highest_NQR_line_MHz": 0.157}, "H7": {"Vzz_1e21_V_per_m2": 2.94, "asymmetry": 0.02, "isotope": "2H", "quadrupole_coupling_size_MHz": 0.203, "highest_NQR_line_MHz": 0.153}, "H8": {"Vzz_1e21_V_per_m2": 3.05, "asymmetry": 0.01, "isotope": "2H", "quadrupole_coupling_size_MHz": 0.21, "highest_NQR_line_MHz": 0.159}, "H9": {"Vzz_1e21_V_per_m2": 2.94, "asymmetry": 0.0, "isotope": "2H", "quadrupole_coupling_size_MHz": 0.203, "highest_NQR_line_MHz": 0.153}, "H10": {"Vzz_1e21_V_per_m2": 2.84, "asymmetry": 0.02, "isotope": "2H", "quadrupole_coupling_size_MHz": 0.196, "highest_NQR_line_MHz": 0.148}, "H11": {"Vzz_1e21_V_per_m2": 3.03, "asymmetry": 0.03, "isotope": "2H", "quadrupole_coupling_size_MHz": 0.209, "highest_NQR_line_MHz": 0.159}, "H12": {"Vzz_1e21_V_per_m2": 3.06, "asymmetry": 0.02, "isotope": "2H", "quadrupole_coupling_size_MHz": 0.211, "highest_NQR_line_MHz": 0.16}, "H13": {"Vzz_1e21_V_per_m2": 2.91, "asymmetry": 0.01, "isotope": "2H", "quadrupole_coupling_size_MHz": 0.201, "highest_NQR_line_MHz": 0.151}, "H14": {"Vzz_1e21_V_per_m2": 2.92, "asymmetry": 0.0, "isotope": "2H", "quadrupole_coupling_size_MHz": 0.202, "highest_NQR_line_MHz": 0.151}, "H15": {"Vzz_1e21_V_per_m2": 2.91, "asymmetry": 0.01, "isotope": "2H", "quadrupole_coupling_size_MHz": 0.201, "highest_NQR_line_MHz": 0.152}, "H16": {"Vzz_1e21_V_per_m2": 2.94, "asymmetry": 0.02, "isotope": "2H", "quadrupole_coupling_size_MHz": 0.203, "highest_NQR_line_MHz": 0.153}, "Cl1": {"Vzz_1e21_V_per_m2": 14.4, "asymmetry": 0.19, "Vzz_axis": "towards a neighbouring Tl", "isotope": "35Cl", "quadrupole_coupling_size_MHz": 28.5, "highest_NQR_line_MHz": 14.3}, "Cl2": {"Vzz_1e21_V_per_m2": 11.4, "asymmetry": 0.34, "Vzz_axis": "towards a neighbouring Tl", "isotope": "35Cl", "quadrupole_coupling_size_MHz": 22.5, "highest_NQR_line_MHz": 11.4}, "Cl3": {"Vzz_1e21_V_per_m2": 11.5, "asymmetry": 0.15, "Vzz_axis": "towards a neighbouring Tl", "isotope": "35Cl", "quadrupole_coupling_size_MHz": 22.8, "highest_NQR_line_MHz": 11.4}, "Cl4": {"Vzz_1e21_V_per_m2": 9.87, "asymmetry": 0.17, "Vzz_axis": "at 80° to the line to its nearest atom, an H", "isotope": "35Cl", "quadrupole_coupling_size_MHz": 19.5, "highest_NQR_line_MHz": 9.79}, "Cl5": {"Vzz_1e21_V_per_m2": 8.7, "asymmetry": 0.23, "Vzz_axis": "at 71° to the line to its nearest atom, an H", "isotope": "35Cl", "quadrupole_coupling_size_MHz": 17.2, "highest_NQR_line_MHz": 8.67}, "Cl6": {"Vzz_1e21_V_per_m2": 17.6, "asymmetry": 0.24, "Vzz_axis": "towards a neighbouring Tl", "isotope": "35Cl", "quadrupole_coupling_size_MHz": 34.8, "highest_NQR_line_MHz": 17.6}, "Cl7": {"Vzz_1e21_V_per_m2": 13.2, "asymmetry": 0.08, "Vzz_axis": "at 88° to the line to its nearest atom, an H", "isotope": "35Cl", "quadrupole_coupling_size_MHz": 26.1, "highest_NQR_line_MHz": 13.1}, "Cl8": {"Vzz_1e21_V_per_m2": 8.84, "asymmetry": 0.33, "Vzz_axis": "at 85° to the line to its nearest atom, an H", "isotope": "35Cl", "quadrupole_coupling_size_MHz": 17.5, "highest_NQR_line_MHz": 8.89}, "Cl9": {"Vzz_1e21_V_per_m2": 11.3, "asymmetry": 0.09, "Vzz_axis": "at 83° to the line to its nearest atom, an H", "isotope": "35Cl", "quadrupole_coupling_size_MHz": 22.3, "highest_NQR_line_MHz": 11.2}, "Cl10": {"Vzz_1e21_V_per_m2": 13.7, "asymmetry": 0.27, "Vzz_axis": "at 29° to the line to its nearest atom, an H", "isotope": "35Cl", "quadrupole_coupling_size_MHz": 27.0, "highest_NQR_line_MHz": 13.7}, "Cl11": {"Vzz_1e21_V_per_m2": 8.59, "asymmetry": 0.11, "Vzz_axis": "at 87° to the line to its nearest atom, an H", "isotope": "35Cl", "quadrupole_coupling_size_MHz": 17.0, "highest_NQR_line_MHz": 8.5}, "Cl12": {"Vzz_1e21_V_per_m2": 12.5, "asymmetry": 0.12, "Vzz_axis": "at 89° to the line to its nearest atom, an H", "isotope": "35Cl", "quadrupole_coupling_size_MHz": 24.8, "highest_NQR_line_MHz": 12.4}}}, "structure": {"cell": {"a": 7.238, "b": 7.727, "c": 11.496, "alpha": 96.75, "beta": 84.6, "gamma": 93.4}, "sites": [["Tl", "1a", 0, 0, 0], ["Tl", "1a", -0.0074, 0.51, 0.992], ["Tl", "1a", 0.5462, 0.5275, 0.5081], ["Tl", "1a", 0.6353, -0.0234, 0.3732], ["N", "1a", 0.0628, 0.5863, 0.3436], ["N", "1a", 0.0962, 0.1458, 0.6557], ["N", "1a", 0.4933, 0.1912, 0.1484], ["N", "1a", 0.521, 0.8578, 0.8077], ["H", "1a", 0.006, 0.1388, 0.7301], ["H", "1a", 0.1346, 0.4792, 0.355], ["H", "1a", 0.1344, 0.6595, 0.2836], ["H", "1a", 0.0452, 0.6614, 0.4233], ["H", "1a", 0.1445, 0.0248, 0.6262], ["H", "1a", 0.0265, 0.1904, 0.5922], ["H", "1a", 0.206, 0.2325, 0.6741], ["H", "1a", 0.473, 0.9811, 0.8272], ["H", "1a", 0.4427, 0.2403, 0.0788], ["H", "1a", 0.4229, 0.2373, 0.2271], ["H", "1a", 0.4725, 0.058, 0.1345], ["H", "1a", 0.4127, 0.7705, 0.7888], ["H", "1a", 0.619, 0.8535, 0.7365], ["H", "1a", 0.5808, 0.8269, 0.88], ["H", "1a", 0.6329, 0.2233, 0.1517], ["H", "1a", 0.9341, 0.5467, 0.3164], ["Cl", "1a", 0.0623, 0.7862, 0.8161], ["Cl", "1a", 0.2096, 0.8362, 0.1255], ["Cl", "1a", 0.323, 0.7932, 0.5246], ["Cl", "1a", 0.2794, 0.2007, 0.9223], ["Cl", "1a", 0.3114, 0.2775, 0.4173], ["Cl", "1a", 0.4296, 0.4579, 0.7107], ["Cl", "1a", 0.6272, 0.571, 0.2897], ["Cl", "1a", 0.7951, 0.7933, 0.561], ["Cl", "1a", 0.7017, 0.815, 0.057], ["Cl", "1a", 0.8119, 0.3141, 0.4998], ["Cl", "1a", 0.7893, 0.1801, 0.883], ["Cl", "1a", 0.9413, 0.2225, 0.1823]], "relaxed_in": "r²SCAN+rVV10", "starting_structure": "a calculated one from the Alexandria database"}, "ground_state": {"method": "r²SCAN+rVV10", "program": "dft", "energy_above_hull_meV_per_atom": 19, "magnetic_order": "none"}, "notes_on_the_results": {"notes": ["By Löwdin's projections, Cl1's p orbital along the axis of Vzz holds 1.65 electrons, and the two across it 1.90 each on average; Cl10's p orbital along the axis of Vzz holds 1.67 electrons, and the two across it 1.91 each on average; Cl6's p orbital along the axis of Vzz holds 1.62 electrons, and the two across it 1.93 each on average. These counts move charge from anions to cations, so they compare only between sites with like neighbours, and to about 0.03 electron. In our tests such counts followed large changes of a gradient, but not always those of about 10%.", "Where the asymmetry is near 1, Vzz's sign and axis say little.", "The remaining notes are on the crystal's structure and ground state.", "The crystal's relaxation moved far from the starting structure."]}, "run_times": {"this_property": ["r²SCAN+rVV10 single point with electric field gradients (36 atoms, 72 k-points): 18 s on 16 vCPUs (AMD EPYC).", "r²SCAN+rVV10 single point (36 atoms, 72 k-points): 74 s on 16 vCPUs (Intel Xeon).", "Together these used 25 vCPU-minutes."]}}